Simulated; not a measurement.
{"formula": "YFeO3", "space_group": "Pnma", "property": "relaxed structure and ground state", "method": {"name": "rVV10", "program": "VASP 6.6.1", "in_general": "The crystal is relaxed with density functional theory in VASP, a plane-wave PAW code, using rVV10, a nonlocal van der Waals functional, with spin. DFT starts from a learned potential's guess (PET-MAD or PET-OMat) where that lies near the starting structure, and from the starting structure too where the guess goes far. A few collinear magnetic orders are tried wherever a moment survives, and the relaxation keeps the starting symmetry unless such an order lowers it. All this is at 0 K, for perfectly ordered crystals, without zero-point energy, spin–orbit coupling or a Hubbard U. VASP gives the energies, forces and stresses, and our own optimiser moves the atoms and the cell, with the stress corrected for the finite cutoff.", "caveats": ["This functional's exchange is a GGA's, which makes a magnetic insulator's gap far too narrow, or closes it. In our test rev-vdW-DF2 gave NiCl₂ 1.0 eV, where HSE06 gave 4.2."]}, "notes": ["This functional's exchange is a GGA's, which makes a magnetic insulator's gap far too narrow, or closes it. In our test rev-vdW-DF2 gave NiCl₂ 1.0 eV, where HSE06 gave 4.2."], "structure": {"cell": {"a": 5.685, "b": 7.65, "c": 5.308}, "sites": [["Y", "4c", 0.0723, 0.25, 0.481], ["Fe", "4a", 0, 0, 0], ["O", "4c", 0.4586, 0.25, 0.6141], ["O", "8d", 0.1931, 0.558, 0.6914]], "relaxed_in": "rVV10", "starting_structure": "a measured one from the Crystallography Open Database", "before_relaxation": {"space_group": "Pnma", "cell": {"a": 5.588, "b": 7.595, "c": 5.274}, "sites": [["Y", "4c", 0.0685, 0.25, 0.4821], ["Fe", "4a", 0, 0, 0], ["O", "4c", 0.4603, 0.25, 0.6104], ["O", "8d", 0.1954, 0.5567, 0.6922]]}}, "values": {"volume_Å3_per_atom": 11.54, "density_g_per_cm3": 5.55, "formation_energy_eV_per_atom": -2.626, "band_gap_eV": 0.48, "least_direct_gap_eV": 0.48, "magnetic_order": "antiferromagnetic", "net_spin_moment_μB_per_formula_unit": 0.0, "largest_atomic_spin_moment_μB": 3.49}, "measured": ["Measured at an unlisted temperature: a = 5.588 Å, b = 7.595 Å and c = 5.274 Å (Acta Crystallographica B, 1995; COD 2101386). The relaxed volume is 3.1% larger. In the measured cell, the relaxed fractional coordinates put every atom within 0.03 Å of its measured place."], "notes_on_the_results": {"notes": ["Relaxed YFeO₃: space group Pnma, 20 atoms in the primitive cell, 11.54 Å³ per atom, 5.55 g/cm³", "Neighbours: Y has 8 O at 2.24 to 2.70 Å [1 more O at 3.22 Å]. Fe has 6 O (4 at 2.02 and 2 at 2.07 Å) [FeO₆ octahedron]. O1 has 2 Fe at 2.02 Å (142° apart) and 2 Y at 2.24 and 2.31 Å. O2 has 2 Fe at 2.02 and 2.07 Å (144° apart) and 3 Y (1 at 2.30, 1 at 2.51 and 1 at 2.70 Å). The shortest Y–Fe distance is 3.10 Å, Y–Y 3.75 Å and Fe–Fe 3.82 Å.", "Formation energy: −2.626 eV per atom, from hcp Y (space group P6_3/mmc), ferromagnetic bcc Fe (space group Im-3m) and O₂ molecules.", "Magnetism: antiferromagnetic, with no net moment. Spins are opposed in all of the Fe–Fe pairs at 3.82 Å and in all at 3.89 Å. The spins form alternating (110) layers, 2.3 Å apart. The pairs that O bridges at over 140° are Fe–O–Fe at 3.82 Å (142°) and 3.89 Å (144°), all opposed. The moments within atomic spheres, whose radii are about 0.4 of each atom's shortest bond and so grow with it, are Fe ±3.49 μB.", "This is the lowest state found from 30 collinear starts. On one structure close to the final one, rougher runs with fewer k-points give the states these energies in meV per Fe, by the share of Fe–Fe pairs that are opposed: this order (all at 3.82 Å and all at 3.89 Å), −197; none at 3.82 Å and all at 3.89 Å, −105; half at 3.82 Å and half at 3.89 Å, −44; none at 3.82 Å and half at 3.89 Å, −38; parallel, 0. With each relaxed and with the full k-points, this state lies 127 meV per Fe below parallel spins. The list leaves out further states, from −34 up. In the list, the states at −105, −44, −38 and 0 are metals.", "Band gap (rVV10): 0.48 eV, direct, at the zone-boundary point k = (0, 0.5, 0.5). Here k is in the reciprocal axes of the conventional cell."]}, "run_times": {"this_calculation": ["VASP, rVV10 single point, 38 runs: from 85 s (20 atoms, 72 k-points, light settings) to 68 min (40 atoms, 32 k-points, spin-polarised, light settings) on 32 vCPUs, summing to 8.1 h.", "The learned potential PET-OMat, finite-difference Hessian to precondition DFT's relaxation, 5 runs (20 atoms): 9 to 14 s each on 4 vCPUs, summing to 55 s.", "VASP, rVV10 relaxation, 5 runs (20 atoms, spin-polarised): from 31 min (48 k-points, 8 steps) to 6.2 h (96 k-points, 24 steps) on 32 vCPUs (AMD EPYC), summing to 11 h.", "VASP, rVV10 single point with band energies (20 atoms, 96 k-points, bands at 214 k-points, spin-polarised): 40 min on 32 vCPUs (Intel Xeon).", "Together these used 622 vCPU-hours."]}}